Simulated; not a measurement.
{"title": "AsH₃(g) + CH₃* → AsH₂* + CH₄(g), at a surface Al atom on AlSb(110)", "sort": "exchange with a surface group", "process": "epitaxy on AlSb from the vapour, or its doping, pretreatment or contamination", "equation": "AsH₃(g) + CH₃* → AsH₂* + CH₄(g)", "surface": "AlSb(110): unreconstructed, and the face of cleavage rather than the usual one of growth. It is clean but for the reacting site. The site is two bonded surface atoms (Al and Sb), of which the first bears CH₃ and the second H. The step takes place at the first of those two atoms. In the equation, * marks a group on the surface.", "molecules": ["arsine"], "series": [{"series": "exchange with a surface group, as the crystal changes (reaction: AsH₃(g) + CH₃* → AsH₂* + CH₄(g); face: (110); cover of the other sites: none; other atom's group: H)", "what_changes": "the crystal", "here": "AlSb, at a surface Al atom"}, {"series": "exchange with a surface group, as the reaction changes (crystal: AlSb; face: (110); cover of the other sites: none; other atom's group: H; at a surface Al atom)", "what_changes": "the reaction", "here": "AsH₃(g) + CH₃* → AsH₂* + CH₄(g)"}], "method": {"slab": "The slab has 5 atomic layers, and was built at the bulk's r²SCAN+rVV10 lattice constants. Its lowest layer is held, as is the underside's ending of H. The top's reconstruction and cover were chosen, and weren't tested against others. For this record DFT relaxed all but the 24 held atoms of the slab's 77 (Al₃₀Sb₃₀CH₁₆), in a periodic cell of 13.06 by 12.32 Å at 90° (1.61 nm²) that is 25 Å high.", "dft": "Plane-wave PAW DFT in our DFT code, with a cutoff of 510 eV (around which the plane waves fade out), a 2×2 mesh of k-points shifted from Γ by 0.5 and 0.5 of a step, Gaussian smearing of 0.02 eV and a dipole correction. Each gas is one molecule in a box, at the same cutoff. Structures were converged on r²SCAN+rVV10's own forces, to 0.03 eV/Å unless a doubt says otherwise, by our optimiser, in which a learned potential only chooses the next point. Each energy is then a single point with a search for lower electronic states, magnetic ones included. The values in HSE06-D3(BJ), rev-vdW-DF2, RPBE and ωB97M-V are such single points on r²SCAN+rVV10's structures, and not those methods' own minima or saddles. RPBE has no dispersion term, so can put a state that dispersion binds, as it does a large adsorbed molecule, far too high.", "search": "Paths were searched with the potential PET-MAD (PET-MAD-S 1.6, learned from r²SCAN without spin), with D3(BJ) added. From 2 choices of reacting atoms it relaxed 112 poses with the bonds half made, tried to climb from 16 of them to saddles, and drove the bonds from 10 other starts, and found 19 paths, repeats included. A first search, which drew the gas to the group's own site, gave a higher path. This one drew it to the bare atoms beside that site. 2 of the lowest paths were then tried in DFT. The record gives one that runs downhill from the gas if there is one, and otherwise the lowest, preferring those without side reactions. Each saddle has a negative curvature in DFT, and was followed down on both sides. A lower path, or another reaction altogether, may exist. Any barrier between the gas and the path's start wasn't searched for in DFT.", "zero_point_terms": "They are harmonic, from the vibrations of 16 atoms at and around the reacting bonds, with all the others held. Each is for r²SCAN+rVV10's own states, and needn't suit a method whose value is between others.", "warnings": "The optimiser's points go through the program's interface for dynamics, which can warn of a trajectory's energy whenever the search jumps to an unrelated structure. A real change of electronic state at a given structure shows against its single point, and is then listed as a doubt."}, "known_errors": ["This sort of step hasn't been checked against measurements. Where 17 of our saddles' energies from the gas were set against experiments, mostly for small molecules on silicon and metals, r²SCAN+rVV10 was off by 0.38 eV on average (70% of their mean size), and too low in 16. On the same structures the error was 0.30 eV (55%) in rev-vdW-DF2, 0.28 eV (51%) in RPBE.", "In 94 random steps of this kind, a second search with two to four times the tries found a path more than 0.1 eV lower, or one with no barrier, in 6, where barriers averaged 1.0 eV. Six slower ones hadn't ended, and neither search can find a mechanism that wasn't among its routes.", "On our structures, mostly of non-metals, VASP's single points repeated 133 of r²SCAN+rVV10's barriers to 0.008 eV on average (1% of their mean size), and 159 reaction energies to 0.012 eV (1%). A finer k-mesh moved such values by under 0.01 eV on average (under 1%), and by 0.17 eV at most.", "Energies are electronic ones, extrapolated to no smearing, with no zero-point, thermal or entropy terms and no spin–orbit coupling. They hold for this slab and coverage, and the slab's size wasn't varied for this case."], "reacting_bonds": {"site_and_mechanism": "the molecule's H atom bonds to the surface group's C atom, and the rest of the molecule stays on the surface", "bonds_to_form": ["H79–C74"], "bonds_to_break": ["As78–H79", "Al8–C74"], "pairs_that_the_search_drew_together": ["As78–Al7"]}, "outcome": "One saddle was found on the path.", "values": [{"quantity": "barrier", "definition": "The energy of the saddle less that of the path's start.", "eV": {"r²SCAN+rVV10": 0.99, "HSE06-D3(BJ)": 1.03, "rev-vdW-DF2": 0.97, "RPBE": 1.09, "ωB97M-V": 1.24}, "agreement": "The slab's 4 methods with dispersion span 0.27 eV, or 27% of r²SCAN+rVV10's value.", "zero_point_term_to_add_eV": {"r²SCAN+rVV10": -0.06}}, {"quantity": "saddle's energy from the gas", "definition": "The energy of the saddle less that of the reactants apart. It's negative where the saddle lies below the gas's level.", "eV": {"r²SCAN+rVV10": 0.11, "HSE06-D3(BJ)": -0.07, "rev-vdW-DF2": 0.26, "RPBE": 0.82, "ωB97M-V": 0.33}, "agreement": "The slab's 4 methods with dispersion disagree on the sign, and span 0.40 eV, or 364% of r²SCAN+rVV10's value. RPBE, without dispersion, has the same sign as r²SCAN+rVV10.", "zero_point_term_to_add_eV": {"r²SCAN+rVV10": 0.0}}, {"quantity": "reverse barrier", "definition": "The energy of the saddle less that of the path's end.", "eV": {"r²SCAN+rVV10": 1.12, "HSE06-D3(BJ)": 1.14, "rev-vdW-DF2": 1.21, "RPBE": 1.41, "ωB97M-V": 1.37}, "agreement": "The slab's 4 methods with dispersion span 0.25 eV, or 22% of r²SCAN+rVV10's value.", "zero_point_term_to_add_eV": {"r²SCAN+rVV10": -0.1}}, {"quantity": "adsorption energy", "definition": "The energy of the path's start less that of the reactants apart. It's negative where the gas binds, before it reacts. Only places near the reacting sites were searched.", "eV": {"r²SCAN+rVV10": -0.88, "HSE06-D3(BJ)": -1.1, "rev-vdW-DF2": -0.72, "RPBE": -0.27, "ωB97M-V": -0.91}, "agreement": "The slab's 4 methods with dispersion agree on the sign, and span 0.38 eV, or 43% of r²SCAN+rVV10's value. RPBE, without dispersion, has the same sign as r²SCAN+rVV10.", "zero_point_term_to_add_eV": {"r²SCAN+rVV10": 0.06}}, {"quantity": "reaction energy", "definition": "The energy of the products apart less that of the reactants apart. It's negative where the step releases energy. The surface after was relaxed from this path's end, and may not be in its lowest form.", "eV": {"r²SCAN+rVV10": -0.8, "HSE06-D3(BJ)": -0.93, "rev-vdW-DF2": -0.77, "RPBE": -0.73, "ωB97M-V": -0.75}, "agreement": "The slab's 4 methods with dispersion agree on the sign, and span 0.18 eV, or 23% of r²SCAN+rVV10's value. RPBE, without dispersion, has the same sign as r²SCAN+rVV10.", "zero_point_term_to_add_eV": {"r²SCAN+rVV10": 0.08}}, {"quantity": "reaction energy before anything leaves", "definition": "The energy of the path's end less that of the reactants apart.", "eV": {"r²SCAN+rVV10": -1.02, "HSE06-D3(BJ)": -1.22, "rev-vdW-DF2": -0.95, "RPBE": -0.59, "ωB97M-V": -1.04}, "agreement": "The slab's 4 methods with dispersion agree on the sign, and span 0.27 eV, or 26% of r²SCAN+rVV10's value. RPBE, without dispersion, has the same sign as r²SCAN+rVV10.", "zero_point_term_to_add_eV": {"r²SCAN+rVV10": 0.09}}, {"quantity": "desorption energy of what leaves", "definition": "The energy of the products apart less that of the path's end. It includes the surface's relaxation afterwards, and no barrier to it was searched for.", "eV": {"r²SCAN+rVV10": 0.22, "HSE06-D3(BJ)": 0.29, "rev-vdW-DF2": 0.18, "RPBE": -0.14, "ωB97M-V": 0.29}, "agreement": "The slab's 4 methods with dispersion agree on the sign, and span 0.11 eV, or 50% of r²SCAN+rVV10's value. RPBE, without dispersion, has the opposite sign to r²SCAN+rVV10.", "zero_point_term_to_add_eV": {"r²SCAN+rVV10": -0.02}}], "rate_constants": {"about": "log₁₀ of rates in s⁻¹ over one saddle at one site, by harmonic transition-state theory. Each takes its method's energies, and r²SCAN+rVV10's quantum vibrations of the atoms that the zero-point terms cover, with those under 50 cm⁻¹ raised to that. The spread is that of the methods with dispersion. It isn't the whole error, since tunnelling, other paths, anharmonic motion and the other atoms' entropy are left out. None is given where a barrier is too low for the theory, or from a molecule that the method binds by under 3kT. They haven't been checked against measurements, and aren't rates of growth or etching.", "tables": [{"of": "From the gas over the saddle. It's for a free site and an ideal gas at 1 Torr, and holds while adsorbed molecules mostly desorb again. None is given where they would mostly fill the site.", "rates": [{"celsius": 400, "log10_per_second": {"r²SCAN+rVV10": 0.4, "HSE06-D3(BJ)": 1.7, "rev-vdW-DF2": -0.7, "RPBE": -4.9, "ωB97M-V": -1.2}, "spread_in_decades": 2.9}, {"celsius": 550, "log10_per_second": {"r²SCAN+rVV10": 0.6, "HSE06-D3(BJ)": 1.7, "rev-vdW-DF2": -0.3, "RPBE": -3.7, "ωB97M-V": -0.7}, "spread_in_decades": 2.4}, {"celsius": 700, "log10_per_second": {"r²SCAN+rVV10": 0.8, "HSE06-D3(BJ)": 1.8, "rev-vdW-DF2": 0.1, "RPBE": -2.8, "ωB97M-V": -0.3}, "spread_in_decades": 2.1}]}, {"of": "From the path's start over the saddle. The molecule can desorb instead, so this doesn't rank gases by how readily they react.", "rates": [{"celsius": 400, "log10_per_second": {"r²SCAN+rVV10": 4.7, "HSE06-D3(BJ)": 4.3, "rev-vdW-DF2": 4.8, "RPBE": 3.9, "ωB97M-V": 2.8}, "spread_in_decades": 2.0}, {"celsius": 550, "log10_per_second": {"r²SCAN+rVV10": 5.9, "HSE06-D3(BJ)": 5.7, "rev-vdW-DF2": 6.0, "RPBE": null, "ωB97M-V": 4.4}, "spread_in_decades": 1.6}, {"celsius": 700, "log10_per_second": {"r²SCAN+rVV10": 6.8, "HSE06-D3(BJ)": 6.6, "rev-vdW-DF2": 6.9, "RPBE": null, "ωB97M-V": 5.5}, "spread_in_decades": 1.4}]}, {"of": "Backwards from the path's end over the saddle. The molecule can desorb instead, so this doesn't rank gases by how readily they react.", "rates": [{"celsius": 400, "log10_per_second": {"r²SCAN+rVV10": 1.8, "HSE06-D3(BJ)": 1.6, "rev-vdW-DF2": null, "RPBE": null, "ωB97M-V": -0.1}}, {"celsius": 550, "log10_per_second": {"r²SCAN+rVV10": null, "HSE06-D3(BJ)": 3.0, "rev-vdW-DF2": null, "RPBE": null, "ωB97M-V": 1.6}}, {"celsius": 700, "log10_per_second": {"r²SCAN+rVV10": null, "HSE06-D3(BJ)": 4.0, "rev-vdW-DF2": null, "RPBE": null, "ωB97M-V": 2.8}}]}]}, "notes": ["A separate search over sites and conformers found no product of this equation alone that lies more than 0.05 eV below this path's."], "states": {"about": "All of these are r²SCAN+rVV10's, unless a key names another method. An atom's number is its place in the cell, and a bonded neighbour is any atom within about 1.3 times the sum of the covalent radii, which at a saddle can be a mere contact. Energies count from the surface before the step, with any arriving gas far away. An imaginary wavenumber is from DFT's curvature along a direction that the optimiser's model gave, so its size is a lower limit. Stiff vibrations are the harmonic ones above 1300 cm⁻¹, of the atoms around the reacting bonds alone. A slab's gap and edges are those of the whole thin slab at its k-points, surface states and underside included, so they aren't the material's own. Those points omit Γ, so they can overstate even the slab's gap, and serve only to compare states. Where a molecule has no bound empty level, its LUMO is a state of its box. The dipole is the whole cell's, and is positive where its positive end is on top.", "in_order": [{"state": "the surface before the step", "is": "a minimum", "lengths_Å": {"Al8–C74": 1.96}, "stiff_vibrations_per_cm": [1438, 1438, 1943, 3007, 3085, 3089], "bonded_neighbours_Å": {"Al7": "Sb6 2.60, Sb19 2.61, Sb4 2.66", "Al8": "C74 1.96, Sb5 2.68, Sb20 2.69, Sb4 2.77", "C74": "H75 1.09, H77 1.09, H76 1.09, Al8 1.96"}, "bader_charges_e": {"Al7": 1.68, "Al8": 2.02, "C74": -0.75}, "gap_eV": {"r²SCAN+rVV10": 1.49, "HSE06-D3(BJ)": 1.82}, "band_edges_from_the_vacuum_eV": {"r²SCAN+rVV10": {"highest_filled": -5.28, "lowest_empty": -3.79}, "HSE06-D3(BJ)": {"highest_filled": -5.45, "lowest_empty": -3.63}}, "dipole_e_Å": 0.18}, {"state": "the arriving gas", "is": "a molecule of AsH₃", "lengths_Å": {"As78–H79": 1.52}, "stiff_vibrations_per_cm": [2189, 2204, 2204], "bonded_neighbours_Å": {"As78": "H81 1.52, H80 1.52, H79 1.52", "H79": "As78 1.52"}, "bader_charges_e": {"As78": 0.75, "H79": -0.25}, "homo_lumo_gap_eV": {"r²SCAN+rVV10": 6.79, "HSE06-D3(BJ)": 6.85}}, {"state": "the path's start", "is": "a minimum", "energy_eV": -0.88, "lengths_Å": {"H79–C74": 3.68, "As78–H79": 1.51, "Al8–C74": 1.96, "As78–Al7": 2.57}, "bonded_neighbours_Å": {"Al7": "As78 2.57, Sb6 2.63, Sb19 2.64, Sb4 2.68", "Al8": "C74 1.96, Sb5 2.68, Sb20 2.69, Sb4 2.75", "C74": "H77 1.09, H75 1.09, H76 1.09, Al8 1.96", "As78": "H81 1.50, H80 1.50, H79 1.51, Al7 2.57", "H79": "As78 1.51"}, "bader_charges_e": {"Al7": 1.82, "Al8": 2.02, "C74": -0.74, "As78": 0.52, "H79": -0.17, "sum over the atoms from the gas": -0.04}, "gap_eV": {"r²SCAN+rVV10": 1.54, "HSE06-D3(BJ)": 1.87}, "dipole_e_Å": 0.55}, {"state": "the saddle", "is": "a saddle", "energy_eV": 0.11, "lengths_Å": {"H79–C74": 1.45, "As78–H79": 1.83, "Al8–C74": 2.1, "As78–Al7": 2.5}, "angles_deg": {"As78–H79–C74": 161, "Al8–C74–H79": 80}, "imaginary_wavenumber_per_cm": 1127, "bonded_neighbours_Å": {"Al7": "As78 2.50, Sb19 2.65, Sb6 2.66, Sb4 2.72", "Al8": "C74 2.10, Sb20 2.66, Sb5 2.68, Sb4 2.71", "C74": "H76 1.09, H75 1.09, H77 1.11, Al8 2.10", "As78": "H81 1.51, H80 1.51, H79 1.83, Al7 2.50", "H79": "As78 1.83"}, "bader_charges_e": {"Al7": 1.84, "Al8": 1.96, "C74": -0.69, "As78": 0.01, "H79": 0.18}, "gap_eV": {"r²SCAN+rVV10": 1.56, "HSE06-D3(BJ)": 1.9}, "dipole_e_Å": 0.46}, {"state": "the path's end", "is": "a minimum", "energy_eV": -1.02, "lengths_Å": {"H79–C74": 1.09, "As78–H79": 3.36, "Al8–C74": 3.09, "As78–Al7": 2.46}, "bonded_neighbours_Å": {"Al7": "As78 2.46, Sb6 2.67, Sb19 2.69, Sb4 2.75", "Al8": "Sb5 2.61, Sb20 2.62, Sb4 2.67", "C74": "H76 1.09, H75 1.09, H77 1.09, H79 1.09", "As78": "H81 1.52, H80 1.53, Al7 2.46", "H79": "C74 1.09"}, "bader_charges_e": {"Al7": 1.85, "Al8": 1.72, "C74": -0.04, "As78": -0.15, "H79": -0.03}, "gap_eV": {"r²SCAN+rVV10": 1.52, "HSE06-D3(BJ)": 1.85}, "dipole_e_Å": 0.18}, {"state": "the surface after the step", "is": "a minimum", "lengths_Å": {"As78–Al7": 2.46}, "stiff_vibrations_per_cm": [1942, 2139, 2169], "bonded_neighbours_Å": {"Al7": "As78 2.46, Sb6 2.67, Sb19 2.69, Sb4 2.75", "Al8": "Sb5 2.60, Sb20 2.61, Sb4 2.66", "As78": "H81 1.52, H80 1.52, Al7 2.46"}, "bader_charges_e": {"Al7": 1.85, "Al8": 1.68, "As78": -0.14}, "gap_eV": {"r²SCAN+rVV10": 1.48, "HSE06-D3(BJ)": 1.81}, "band_edges_from_the_vacuum_eV": {"r²SCAN+rVV10": {"highest_filled": -5.4, "lowest_empty": -3.92}, "HSE06-D3(BJ)": {"highest_filled": -5.57, "lowest_empty": -3.76}}, "dipole_e_Å": 0.07}, {"state": "the leaving gas", "is": "a molecule of CH₄", "lengths_Å": {"H79–C74": 1.09}, "bonded_neighbours_Å": {"C74": "H77 1.09, H75 1.09, H76 1.09, H79 1.09", "H79": "C74 1.09"}, "bader_charges_e": {"C74": 0.02, "H79": 0.0}, "homo_lumo_gap_eV": {"r²SCAN+rVV10": 9.74, "HSE06-D3(BJ)": 10.18}}]}, "structures": {"about": "Positions in Å of the reacting groups and the atoms that hold them, with the vacuum along +z. The slab is periodic in its plane, so two bonded atoms may be printed a cell apart. The minima and saddles are r²SCAN+rVV10's.", "the path's start": "Sb4 2.22 4.65 15.94; Sb5 6.52 4.30 16.39; Sb6 -2.22 4.28 16.38; Al7 -0.18 5.85 15.82; Al8 4.54 6.10 16.23; Sb19 0.00 7.65 13.90; Sb20 4.37 7.58 13.99; C74 4.34 7.16 17.87; H75 3.52 7.88 17.80; H76 4.15 6.50 18.73; H77 5.25 7.72 18.09; As78 -0.03 7.24 17.99; H79 0.89 8.42 18.08; H80 0.40 6.46 19.20; H81 -1.29 7.85 18.53", "the saddle": "Sb4 2.18 4.52 15.82; Sb5 6.48 4.36 16.40; Sb6 -2.19 4.36 16.43; Al7 -0.12 5.96 15.98; Al8 4.40 6.03 16.09; Sb19 0.00 7.63 13.92; Sb20 4.34 7.62 13.95; C74 4.37 7.26 17.79; H75 4.09 8.31 17.94; H76 4.43 6.75 18.75; H77 5.41 7.38 17.44; As78 1.14 7.06 17.84; H79 2.95 7.10 17.56; H80 1.04 6.04 18.95; H81 0.58 8.23 18.60", "the path's end": "Sb4 2.12 4.64 15.92; Sb5 6.57 4.30 16.40; Sb6 -2.18 4.30 16.39; Al7 -0.21 6.09 16.20; Al8 4.53 5.74 15.65; Sb19 -0.01 7.58 13.98; Sb20 4.36 7.68 13.89; C74 4.32 7.40 18.25; H75 4.06 8.27 18.84; H76 4.52 6.55 18.90; H77 5.21 7.64 17.66; As78 0.17 7.37 18.27; H79 3.46 7.19 17.61; H80 0.05 6.07 19.05; H81 -1.31 7.65 18.41"}, "run_times": ["relaxations with the learned potential PET-MAD and D3(BJ) (77 atoms): 35 s on 8 vCPUs (AMD EPYC).", "search for the step's paths with the learned potential PET-MAD and D3(BJ), 2 runs (81 atoms): 762 to 1,017 s each on 16 vCPUs (AMD EPYC, Intel Xeon).", "r²SCAN+rVV10 relaxation in our DFT code, with the learned potential PET-MAD choosing the steps, 17 runs (76 to 81 atoms): 41 to 318 s each on 16 vCPUs (AMD EPYC, Intel Xeon).", "r²SCAN+rVV10 single point in our DFT code, with a search for lower electronic states, 23 runs (76 to 81 atoms): 83 to 393 s each on 16 vCPUs (AMD EPYC, AMD EPYC 9755, Intel Xeon).", "r²SCAN+rVV10 relaxation of a molecule in our DFT code, with the learned potential PET-MAD choosing the steps, 3 runs (4 to 5 atoms): 14 to 21 s each on 8 vCPUs (AMD EPYC, Intel Xeon).", "r²SCAN+rVV10 single point of a molecule in our DFT code, with a search for lower electronic states, 3 runs (4 to 5 atoms): 15 to 21 s each on 8 vCPUs (AMD EPYC, AMD EPYC 9755).", "r²SCAN+rVV10 search for saddles and their ends in our DFT code, with the learned potential PET-MAD choosing the steps, 2 runs (81 atoms): 868 to 1,095 s each on 16 vCPUs (AMD EPYC, Intel Xeon).", "rev-vdW-DF2 single point of a molecule in our DFT code, with a search for lower electronic states, 3 runs (4 to 5 atoms): 11 to 14 s each on 8 vCPUs (AMD EPYC, AMD EPYC 9755).", "RPBE single point of a molecule in our DFT code, with a search for lower electronic states, 3 runs (4 to 5 atoms): 7 to 11 s each on 8 vCPUs (AMD EPYC, Intel Xeon).", "HSE06-D3(BJ) single point of a molecule in our DFT code, with a search for lower electronic states, 3 runs (4 to 5 atoms): 12 to 23 s each on 8 vCPUs (AMD EPYC, Intel Xeon).", "ωB97M-V single point of a molecule in our DFT code, with a search for lower electronic states, 3 runs (4 to 5 atoms): 36 to 41 s each on 8 vCPUs (AMD EPYC, AMD EPYC 9755).", "rev-vdW-DF2 single point in our DFT code, with a search for lower electronic states, 2 runs (77 atoms): 99 to 152 s each on 16 vCPUs (Intel Xeon, Intel Xeon 6975P-C).", "RPBE single point in our DFT code, with a search for lower electronic states, 2 runs (77 atoms): 72 to 80 s each on 16 vCPUs (AMD EPYC).", "HSE06-D3(BJ) single point in our DFT code, with a search for lower electronic states, 2 runs (77 atoms): 926 to 1,175 s each on 16 vCPUs (AMD EPYC 9755, Intel Xeon).", "ωB97M-V single point in our DFT code, with a search for lower electronic states (77 atoms): 2,662 s on 16 vCPUs (AMD EPYC).", "rev-vdW-DF2 single points on 4 structures in our DFT code, with a search for lower electronic states, 2 runs (81 atoms): 273 to 417 s each on 16 vCPUs (AMD EPYC).", "RPBE single points on 4 structures in our DFT code, with a search for lower electronic states, 2 runs (81 atoms): 234 to 337 s each on 16 vCPUs (AMD EPYC).", "HSE06-D3(BJ) single points on 4 structures in our DFT code, with a search for lower electronic states (81 atoms): 2,437 s on 16 vCPUs (AMD EPYC).", "ωB97M-V single points on 4 structures in our DFT code, with a search for lower electronic states (81 atoms): 11,018 s on 16 vCPUs (AMD EPYC).", "r²SCAN+rVV10 force constants by finite differences in our DFT code, 10 runs (76 to 81 atoms): 652 to 5,282 s each on 16 vCPUs (AMD EPYC, Intel Xeon, Intel Xeon 6975P-C).", "r²SCAN+rVV10 force constants by finite differences in our DFT code, 3 runs (4 to 5 atoms): 38 to 124 s each on 8 vCPUs (AMD EPYC, Intel Xeon).", "ωB97M-V single point in our DFT code, with a search for lower electronic states (77 atoms): 59 s on one H100.", "HSE06-D3(BJ) single points on 4 structures in our DFT code, with a search for lower electronic states (81 atoms): 81 s on one H100.", "ωB97M-V single points on 4 structures in our DFT code, with a search for lower electronic states (81 atoms): 242 s on one H100.", "search for the lowest product with the learned potential PET-MAD and D3(BJ) (81 atoms): 170 s on 16 vCPUs (AMD EPYC)."]}